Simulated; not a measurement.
{"formula": "Li2ZnGeO4", "space_group": "Pmn2_1", "property": "electronic permittivity and Born charges", "method": {"name": "HSE06 perturbation theory, with the ions held, on the structure from r²SCAN", "program": "dft", "known_error": "In our tests of HSE06 on 19 crystals without moments, the electronic permittivity was typically 2% from the measured one, and at worst 35% too low."}, "notes": ["The indices and the reflectance, at normal incidence, hold well below the gap and above the vibrations, and the polarisability is by Clausius and Mossotti's relation. A single permittivity is a mean over directions, and the single index and the reflectance follow from the mean electronic permittivity. The principal indices are listed lowest first, and the birefringence is their spread.", "Tensors have x along a and y in the plane of a and b, and a Born tensor is that of the atom at its site's listed position, with a row for each direction of the field. An element's sites are numbered in the structure's order.", "The structure's stability wasn't tested in HSE06.", "The remaining notes are on the crystal's structure and ground state.", "The gap in r²SCAN is typically 20 to 30% too narrow, by our tests."], "values": {"electronic_permittivity": 2.96, "refractive_index": 1.72, "principal_refractive_indices": [1.68, 1.735, 1.75], "birefringence": 0.071, "reflectance_below_the_gap": 0.07, "electronic_polarisability_Å3_per_formula_unit": 8.08, "electronic_permittivity_tensor": [[3.06, 0, 0], [0, 2.82, 0], [0, 0, 3.01]], "born_charges_e": [{"site": "Li", "mean": 1.05, "tensor": [[0.94, 0.04, -0.04], [-0.02, 1.15, -0.03], [0.05, 0.09, 1.04]]}, {"site": "Zn", "mean": 2.03, "tensor": [[2.31, 0, 0], [0, 1.68, -0.06], [0, 0.25, 2.11]]}, {"site": "Ge", "mean": 3.01, "tensor": [[3.29, 0, 0], [0, 2.6, 0.09], [0, -0.3, 3.12]]}, {"site": "O1", "mean": -1.76, "tensor": [[-1.46, 0, 0], [0, -1.81, 0.26], [0, 0.34, -2.01]]}, {"site": "O2", "mean": -1.76, "tensor": [[-1.45, 0, 0], [0, -1.55, -0.19], [0, -0.17, -2.28]]}, {"site": "O3", "mean": -1.81, "tensor": [[-2.29, -0.16, -0.11], [-0.09, -1.61, -0.15], [-0.1, -0.05, -1.52]]}]}, "structure": {"cell": {"a": 6.229, "b": 5.466, "c": 5.024}, "sites": [["Li", "4b", 0.2491, 0.1663, 0], ["Zn", "2a", 0, 0.3329, 0.4984], ["Ge", "2a", 0, 0.6701, 0.9941], ["O", "2a", 0, 0.3643, 0.1062], ["O", "2a", 0, 0.6699, 0.6437], ["O", "4b", 0.2307, 0.8248, 0.1091]], "relaxed_in": "r²SCAN", "starting_structure": "a calculated one from the Materials Cloud three-dimensional crystals database, as copied in the data set Massive Atomic Diversity"}, "ground_state": {"method": "r²SCAN", "program": "dft", "energy_above_hull_meV_per_atom": 0, "magnetic_order": "none"}, "run_times": {"this_property": ["HSE06 single point (16 atoms, 3×3×3 k-mesh): 16 s on 16 vCPUs (AMD EPYC).", "HSE06 DFPT permittivity and Born charges with their ground state (16 atoms, 3×3×3 k-mesh, further k-points of its own for the field's response): 59 s on 16 vCPUs (AMD EPYC).", "Together these used 20 vCPU-minutes."]}}